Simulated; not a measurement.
{"formula": "Ba3Ca2Si2N6", "space_group": "C2/c", "property": "vacancy", "of": {"defect": "Ca vacancy", "charge": 0}, "method": {"name": "r²SCAN supercell, relaxed in a fixed cell", "program": "dft", "known_error": "In 25 pure metals the vacancy's energy was 0.3 eV from the measured one on average and up to 1.1 eV off, and five vacancies other than O's in compounds with a gap were 0.2 to 1.1 eV too low; no alloy or metallic compound was checked, and of magnetic compounds only two oxides, whose O vacancies were 0.3 and 0.9 eV too high."}, "notes": ["It is in a supercell of 78 atoms that repeats every 10.1 Å.", "In the compound the chemical potential of Ca is at most its element's, and wherever it is lower, the vacancy costs less by as much.", "Only the neutral defect was calculated, though in a crystal with a gap a charged one may cost less.", "The remaining notes are on the crystal's structure and ground state.", "The gap in r²SCAN is typically 20 to 30% too narrow, by our tests."], "caution": "Some of these results are doubtful; see the notes after them.", "values": {"formation_energy_with_its_atom_put_in_its_element_eV": 5.23, "the_same_with_no_atom_moved_eV": 6.35, "element_as": "fcc Ca (space group Fm-3m)", "change_of_net_moment_muB": null}, "structure": {"cell": {"a": 10.06, "b": 6.833, "c": 13.288, "beta": 101.51}, "sites": [["Ba", "4e", 0, 0.0964, 0.25], ["Ba", "8f", 0.0599, 0.2373, 0.9923], ["Ca", "8f", 0.152, 0.4406, 0.7174], ["Si", "8f", 0.221, 0.3511, 0.4205], ["N", "8f", 0.0637, 0.4535, 0.3707], ["N", "8f", 0.1671, 0.1036, 0.6613], ["N", "8f", 0.2126, 0.0908, 0.4461]], "relaxed_in": "r²SCAN", "starting_structure": "a calculated one from the Materials Project"}, "ground_state": {"method": "r²SCAN", "program": "dft", "energy_above_hull_meV_per_atom": 0, "magnetic_order": "none"}, "notes_on_the_results": {"notes": ["Relaxing moves the nearest atoms: 5 N by 0.12 to 0.48 Å outwards. The only distance that shortens by 0.4 Å or more, to under 3.6 Å, is Ba–N, from 3.27 to 2.84 Å.", "It has a moment of 1.73 μB. This cell's electrons don't divide between the spins in whole numbers, as a lone defect's would, so its moment is unsure. The crystal's gap in r²SCAN is 1.98 eV, and the vacancy leaves 1.0 empty states in it, about 0.3 eV above the valence band, and 1.0 holes in the valence band or near it. Electrons or holes crowd the band of so small a cell, and an estimate of that, 0.05 eV, has been taken off the energy.", "Many real oxides, nitrides and halides trap a hole on one or two anions beside a cation's vacancy, and a functional without exact exchange tends to spread it. So such a vacancy's empty levels may lie much deeper in the gap, and nothing here shows that it is a shallow acceptor.", "A learned potential (PET-OMat) gave DFT its first guess, and found no other low minimum by pushing the atoms around this vacancy. From the undistorted crystal, DFT reached the same energy. Four further starting structures for DFT had a new bond between two of the vacancy's anions. Those gave no clearly lower form. Also relaxed: the same site from a starting structure with bonded anions, 0.90 eV higher (its largest move is N's 0.95 Å and its shortest new contact is N–N at 1.86 Å); the same site from a starting structure with bonded anions, 1.41 eV higher (its largest move is N's 0.80 Å and its shortest new contact is N–N at 1.79 Å)."]}, "run_times": {"this_property": ["The learned potential PET-OMat, relaxations of a supercell with a vacancy (77 atoms, 1 defect position): 84 s on 16 vCPUs (AMD EPYC).", "r²SCAN relaxation in a fixed cell, 11 runs (5 k-points): from 23 s (77 atoms, 5 steps) to 94 s (77 atoms, spin-polarised, 8 steps) on 16 vCPUs, summing to 10 min.", "r²SCAN single point, 14 runs (77 atoms, spin-polarised): from 27 s (5 k-points) to 3.1 min (12 k-points) on 16 vCPUs, summing to 11 min.", "r²SCAN single point, 2 runs (26 atoms): 12 s (15 k-points) and 20 s (36 k-points) on 4 vCPUs (AMD EPYC).", "Together these used 6.0 vCPU-hours.", "Its runs, timed or not, include those on the perfect crystal, but not any shared ones behind its element's energy."]}}